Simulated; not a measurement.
{"formula": "CoFeRh4S8", "space_group": "F-43m", "property": "band gap", "method": {"name": "HSE06, without phonons or spin–orbit coupling", "program": "dft", "known_error": "In our tests on 44 magnetic insulators of 3d metals, HSE06 missed the measured gap, mostly an edge of absorption, by 0.7 eV on average, and was usually too wide."}, "notes": ["The least direct gap is taken within one spin.", "HSE06 can open a false gap in a magnetic chalcogenide, pnictide or intermetallic compound of V, Cr, Fe, Co or Ni that is really a metal, or make a real gap far too wide: in one of our tests three times the measured one.", "The remaining notes are on the crystal's structure and ground state.", "r²SCAN's large moments can open a gap in a chalcogenide or pnictide of Fe, Co or Ni that is really a metal, as FeSe is, though a real gap may also be over twice as wide.", "r²SCAN can choose the wrong magnetic order, or give one to a crystal that really has none."], "caution": "The crystal's structure or ground state is in some doubt; see the notes after the results.", "structure": {"cell": {"a": 9.857}, "sites": [["Co", "4a", 0, 0, 0], ["Fe", "4c", 0.25, 0.25, 0.25], ["Rh", "16e", 0.625, 0.625, 0.625], ["S", "16e", 0.385, 0.385, 0.385], ["S", "16e", 0.8658, 0.8658, 0.8658]], "relaxed_in": "r²SCAN", "starting_structure": "a calculated one from the Alexandria database"}, "values": {"band_gap_eV": 1.42, "gap_type": "between opposite spins", "valence_top_at": "L", "conduction_bottom_at": "X", "least_direct_gap_eV": 1.57, "least_direct_gap_at": "X"}, "ground_state": {"method": "r²SCAN", "program": "dft", "energy_above_hull_meV_per_atom": 0, "band_gap_eV": 0.21, "magnetic_order": "ferrimagnetic"}, "notes_on_the_results": {"notes": ["The valence top is in the minority spin, and the conduction bottom in the other.", "The remaining notes are on the crystal's structure and ground state.", "A distortion to a lower symmetry strains the crystal by up to 0.2% and shifts atoms by up to 0.01 Å, which is averaged out in the structure that is given."]}, "run_times": {"this_property": ["HSE06 single point with band energies (14 atoms, 3×3×3 k-mesh, bands at 7 k-points, spin-polarised): 49 s on 16 vCPUs (AMD EPYC)."]}}